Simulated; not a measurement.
{"formula": "Ag5BrCl5", "space_group": "C2/m", "property": "orbital make-up of the electronic states", "method": {"name": "r²SCAN, with Löwdin's projections of the states", "program": "our DFT code", "known_error": "In our tests on 61 crystals, our DFT code and VASP agreed within 0.05 eV on a centre and 1 point on a share nine times in ten, but another choice of orbitals often changes a share by 10 to 60% of itself, and typically moves a centre by 0.1 eV, or by 0.3 for an early metal's d and 0.7 for a metal's p."}, "notes": ["Our DFT code projects the states on free atoms' orbitals, made orthogonal by Löwdin's method, and our own script averages over energy, so counts and shares are approximate.", "A shell's centre is the mean energy of the middle 80% of its filled states, over all its element's atoms, and its marks are the means around their 10% and 90% points. Its count includes its share of the bonds, so a formally empty shell has one too.", "Energies are from the Fermi level, and states are counted down to −12 eV, or −17 for Br 4p and Cl 3p. A shell may have gaps between its marks, so its centre is a mean and needn't be a level. Weight in a distant band can pull a mark far out, and the centre too.", "Densities of states are of both spins, and are converged to about 5%, except beside narrow peaks and in dips. Those at the Fermi level are averaged over about 0.1 eV, so beside a steep edge they take in its tail.", "The rest of the states lies in shells that aren't named, such as most elements' outer s, or in no orbital, as between the atoms. Most metals' empty p shells aren't projected on, so their neighbours' counts and shares take in part of that weight.", "These states are calculated without spin–orbit coupling, which would split Br 4p."], "caution": "The crystal's structure or ground state is in some doubt; see the notes after the results.", "values": {"filled_shells": {"Ag 4d": {"electrons_per_atom": 9.8, "centre_eV": -2.54, "lower_mark_eV": -4.2, "upper_mark_eV": -1.1}, "Br 4p": {"electrons_per_atom": 5.5, "centre_eV": -3.35, "lower_mark_eV": -5.0, "upper_mark_eV": -0.7}, "Cl 3p": {"electrons_per_atom": 5.6, "centre_eV": -2.99, "lower_mark_eV": -4.7, "upper_mark_eV": -0.8}}, "states_at_the_fermi_level_per_eV_per_atom": 0.37, "mean_states_per_eV_per_atom_in_ranges_from_the_fermi_level": {"−1.5 to 0 eV": 0.93, "−0.3 to 0 eV": 0.5, "0 to 0.3 eV": 0.27, "0 to 1.5 eV": 0.06}, "shares_at_the_fermi_level_percent": {"Ag 4d": 45, "Cl 3p": 42, "Br 4p": 12, "the rest": 1}, "states_at_the_fermi_level_per_eV_per_atom_of_its_element": {"Ag 4d": 0.36, "Br 4p": 0.5, "Cl 3p": 0.34}}, "structure": {"cell": {"a": 12.112, "b": 5.395, "c": 7.861, "beta": 103.03}, "sites": [["Ag", "2a", 0, 0, 0], ["Ag", "4i", 0.3326, 0, 0.6501], ["Ag", "4i", 0.3335, 0, 0.1863], ["Br", "2b", 0, 0.5, 0], ["Cl", "2d", 0, 0.5, 0.5], ["Cl", "4i", 0.1624, 0, 0.3344], ["Cl", "4i", 0.1753, 0, 0.8367]], "relaxed_in": "r²SCAN", "starting_structure": "a calculated one from the Alexandria database"}, "ground_state": {"method": "r²SCAN", "program": "our DFT code", "energy_above_hull_meV_per_atom": 9, "magnetic_order": "none"}, "notes_on_the_results": {"notes": ["Within 1.5 eV of the Fermi level the density of states, per eV and atom and averaged over about 0.1 eV, is highest (1.46) at the lower end of that range. Within 1.5 eV of the Fermi level it is lowest (0.000) at +1.20 eV.", "The remaining notes are on the crystal's structure and ground state.", "The ground state's Fermi level lies about 0.3 eV below a gap of about 1.7 eV, with 1 hole between them for every 11 atoms.", "By the formula's charges, there are holes on its Ag or its anions, which r²SCAN may spread too far. So the real crystal may have moments or a gap, as most other salts with such holes do in our calculations."]}, "run_times": {"this_property": ["Our DFT code, r²SCAN single point with density of states (11 atoms, 245 k-points, 1,764-point k-mesh for the density of states): 53 s on 16 vCPUs (Intel Xeon)."]}}